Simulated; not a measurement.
{"series": "Responses to fields and strains: Hf0.5Zr0.5O2 with 2 Al on cation sites and 2 Ta on cation sites, in a cell of 32 formula units, as a (001) film", "what_changes": "the strain", "about": "These values are gathered from the members' own records, and the series may have further members that aren't given here. A pair of members is compared in the methods that have both. The methods disagree on it if two put it in opposite orders, each by more than any stated margin, and it's otherwise too close to tell if one is within that margin. Signs are counted likewise. A percentage is null where the mean size is within the margin. Agreement between methods doesn't show that they're right.", "quantities": [{"quantity": "the polar phase's static permittivity normal to the film", "methods_and_checks": ["DFT, for one domain at 0 K, from structures that the learned potential PET-MAD proposed. Each functional has its own relaxations. Against measurements, the static permittivity of stress-free cells in r²SCAN+rVV10 had errors of −31 to +145% (8 values) in HfO2 and its alloys and −11 to +27% (6 values) in ZrO2 and its alloys."], "members": [{"member": "-2%", "r²SCAN+rVV10": 23.5, "r²SCAN": 24.3, "PBEsol": 24.5, "LDA": 23.0}, {"member": "0%", "r²SCAN+rVV10": 25.4, "r²SCAN": 26.8, "PBEsol": 26.1, "LDA": 24.2}, {"member": "2%", "note": "No value in r²SCAN+rVV10. It distorted past our own limits for counting it as that phase, or changed its variant."}], "agreement": {"margin": 0.2, "all methods": {"on_each_member's_sign": {"agree": 2, "disagree": 0}, "on_each_pair's_order": {"agree": 1, "disagree": 0}}, "r²SCAN against r²SCAN+rVV10": {"on_each_member's_sign": {"agree": 2, "disagree": 0}, "on_each_pair's_order": {"agree": 1, "disagree": 0}, "mean_difference": 1.1, "mean_absolute_difference_as_percent_of_the_mean_size": 4.5, "mean_absolute_difference_in_changes_between_members_as_percent_of_their_mean_size": 31.6}, "PBEsol against r²SCAN+rVV10": {"on_each_member's_sign": {"agree": 2, "disagree": 0}, "on_each_pair's_order": {"agree": 1, "disagree": 0}, "mean_difference": 0.85, "mean_absolute_difference_as_percent_of_the_mean_size": 3.5, "mean_absolute_difference_in_changes_between_members_as_percent_of_their_mean_size": 15.8}, "LDA against r²SCAN+rVV10": {"on_each_member's_sign": {"agree": 2, "disagree": 0}, "on_each_pair's_order": {"agree": 1, "disagree": 0}, "mean_difference": -0.85, "mean_absolute_difference_as_percent_of_the_mean_size": 3.5, "mean_absolute_difference_in_changes_between_members_as_percent_of_their_mean_size": 36.8}}}, {"quantity": "the polar phase's e33, in C/m²", "methods_and_checks": ["DFT, for one domain at 0 K, from structures that the learned potential PET-MAD proposed. Each functional has its own relaxations. Signs are for an axis along the polarisation, as counted from the fluorite structure. This quantity wasn't checked against measurements in HfO2 or ZrO2."], "members": [{"member": "-2%", "r²SCAN+rVV10": -0.87, "r²SCAN": -0.71, "PBEsol": -0.79, "LDA": -1.05}, {"member": "0%", "r²SCAN+rVV10": -1.64, "r²SCAN": -1.61, "PBEsol": -1.55, "LDA": -1.67}, {"member": "2%", "note": "No value in r²SCAN+rVV10. It distorted past our own limits for counting it as that phase, or changed its variant."}], "agreement": {"margin": 0.015, "all methods": {"on_each_member's_sign": {"agree": 2, "disagree": 0}, "on_each_pair's_order": {"agree": 1, "disagree": 0}}, "r²SCAN against r²SCAN+rVV10": {"on_each_member's_sign": {"agree": 2, "disagree": 0}, "on_each_pair's_order": {"agree": 1, "disagree": 0}, "mean_difference": 0.095, "mean_absolute_difference_as_percent_of_the_mean_size": 7.6, "mean_absolute_difference_in_changes_between_members_as_percent_of_their_mean_size": 16.9}, "PBEsol against r²SCAN+rVV10": {"on_each_member's_sign": {"agree": 2, "disagree": 0}, "on_each_pair's_order": {"agree": 1, "disagree": 0}, "mean_difference": 0.085, "mean_absolute_difference_as_percent_of_the_mean_size": 6.8, "mean_absolute_difference_in_changes_between_members_as_percent_of_their_mean_size": 1.3}, "LDA against r²SCAN+rVV10": {"on_each_member's_sign": {"agree": 2, "disagree": 0}, "on_each_pair's_order": {"agree": 1, "disagree": 0}, "mean_difference": -0.105, "mean_absolute_difference_as_percent_of_the_mean_size": 8.4, "mean_absolute_difference_in_changes_between_members_as_percent_of_their_mean_size": 19.5}}}, {"quantity": "the polar phase's d33 with its plane clamped, in pm/V", "methods_and_checks": ["DFT, for one domain at 0 K, from structures that the learned potential PET-MAD proposed. Each functional has its own relaxations. Signs are for an axis along the polarisation, as counted from the fluorite structure. This quantity wasn't checked against measurements in HfO2 or ZrO2."], "members": [{"member": "-2%", "r²SCAN+rVV10": -2.14, "r²SCAN": -1.75, "PBEsol": -2.01, "LDA": -2.59}, {"member": "0%", "r²SCAN+rVV10": -4.22, "r²SCAN": -4.21, "PBEsol": -4.17, "LDA": -4.31}, {"member": "2%", "note": "No value in r²SCAN+rVV10. It distorted past our own limits for counting it as that phase, or changed its variant."}], "agreement": {"margin": 0.05, "all methods": {"on_each_member's_sign": {"agree": 2, "disagree": 0}, "on_each_pair's_order": {"agree": 1, "disagree": 0}}, "r²SCAN against r²SCAN+rVV10": {"on_each_member's_sign": {"agree": 2, "disagree": 0}, "on_each_pair's_order": {"agree": 1, "disagree": 0}, "mean_difference": 0.2, "mean_absolute_difference_as_percent_of_the_mean_size": 6.3, "mean_absolute_difference_in_changes_between_members_as_percent_of_their_mean_size": 18.3}, "PBEsol against r²SCAN+rVV10": {"on_each_member's_sign": {"agree": 2, "disagree": 0}, "on_each_pair's_order": {"agree": 1, "disagree": 0}, "mean_difference": 0.09, "mean_absolute_difference_as_percent_of_the_mean_size": 2.8, "mean_absolute_difference_in_changes_between_members_as_percent_of_their_mean_size": 3.8}, "LDA against r²SCAN+rVV10": {"on_each_member's_sign": {"agree": 2, "disagree": 0}, "on_each_pair's_order": {"agree": 1, "disagree": 0}, "mean_difference": -0.27, "mean_absolute_difference_as_percent_of_the_mean_size": 8.5, "mean_absolute_difference_in_changes_between_members_as_percent_of_their_mean_size": 17.3}}}, {"quantity": "the monoclinic phase's static permittivity normal to the film, with its long axis (when stress-free) along the film's normal and its twofold axis in the film's plane", "methods_and_checks": ["DFT, for one domain at 0 K, from structures that the learned potential PET-MAD proposed. Each functional has its own relaxations. Against measurements, the static permittivity of stress-free cells in r²SCAN+rVV10 had errors of −31 to +145% (8 values) in HfO2 and its alloys and −11 to +27% (6 values) in ZrO2 and its alloys."], "members": [{"member": "-2%", "r²SCAN+rVV10": 15.6, "r²SCAN": 15.9, "PBEsol": 16.2, "LDA": 15.4}, {"member": "0%", "r²SCAN+rVV10": 16.1, "r²SCAN": 16.4, "PBEsol": 16.8, "LDA": 15.9}], "agreement": {"margin": 0.2, "all methods": {"on_each_member's_sign": {"agree": 2, "disagree": 0}, "on_each_pair's_order": {"agree": 1, "disagree": 0}}, "r²SCAN against r²SCAN+rVV10": {"on_each_member's_sign": {"agree": 2, "disagree": 0}, "on_each_pair's_order": {"agree": 1, "disagree": 0}, "mean_difference": 0.3, "mean_absolute_difference_as_percent_of_the_mean_size": 1.9, "mean_absolute_difference_in_changes_between_members_as_percent_of_their_mean_size": 0.0}, "PBEsol against r²SCAN+rVV10": {"on_each_member's_sign": {"agree": 2, "disagree": 0}, "on_each_pair's_order": {"agree": 1, "disagree": 0}, "mean_difference": 0.65, "mean_absolute_difference_as_percent_of_the_mean_size": 4.1, "mean_absolute_difference_in_changes_between_members_as_percent_of_their_mean_size": 20.0}, "LDA against r²SCAN+rVV10": {"on_each_member's_sign": {"agree": 2, "disagree": 0}, "on_each_pair's_order": {"agree": 1, "disagree": 0}, "mean_difference": -0.2, "mean_absolute_difference_as_percent_of_the_mean_size": 1.3, "mean_absolute_difference_in_changes_between_members_as_percent_of_their_mean_size": 0.0}}}, {"quantity": "the tetragonal phase's static permittivity normal to the film, with its fourfold axis in the film's plane", "methods_and_checks": ["DFT, for one domain at 0 K, from structures that the learned potential PET-MAD proposed. Each functional has its own relaxations. Against measurements, the static permittivity of stress-free cells in r²SCAN+rVV10 had errors of −31 to +145% (8 values) in HfO2 and its alloys and −11 to +27% (6 values) in ZrO2 and its alloys."], "members": [{"member": "0%", "note": "In every method the tetragonal cell has distorted with the cell's own period, and only 54 to 64% of the Hf and Zr that could have eight bonds keep them. That can halve its permittivity.", "r²SCAN+rVV10": 42.2, "r²SCAN": 40.2, "PBEsol": 39.2, "LDA": 38.1}, {"member": "2%", "note": "In every method the tetragonal cell has distorted with the cell's own period, and only 21 to 29% of the Hf and Zr that could have eight bonds keep them. That can halve its permittivity.", "r²SCAN+rVV10": 32.4, "r²SCAN": 28.4, "PBEsol": 30.2, "LDA": 30.8}], "agreement": {"margin": 0.4, "all methods": {"on_each_member's_sign": {"agree": 2, "disagree": 0}, "on_each_pair's_order": {"agree": 1, "disagree": 0}}, "r²SCAN against r²SCAN+rVV10": {"on_each_member's_sign": {"agree": 2, "disagree": 0}, "on_each_pair's_order": {"agree": 1, "disagree": 0}, "mean_difference": -3.0, "mean_absolute_difference_as_percent_of_the_mean_size": 8.0, "mean_absolute_difference_in_changes_between_members_as_percent_of_their_mean_size": 20.4}, "PBEsol against r²SCAN+rVV10": {"on_each_member's_sign": {"agree": 2, "disagree": 0}, "on_each_pair's_order": {"agree": 1, "disagree": 0}, "mean_difference": -2.6, "mean_absolute_difference_as_percent_of_the_mean_size": 7.0, "mean_absolute_difference_in_changes_between_members_as_percent_of_their_mean_size": 8.2}, "LDA against r²SCAN+rVV10": {"on_each_member's_sign": {"agree": 2, "disagree": 0}, "on_each_pair's_order": {"agree": 1, "disagree": 0}, "mean_difference": -2.85, "mean_absolute_difference_as_percent_of_the_mean_size": 7.6, "mean_absolute_difference_in_changes_between_members_as_percent_of_their_mean_size": 25.5}}}]}